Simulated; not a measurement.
{"formula": "BaMoO3", "space_group": "C222_1", "property": "orbital make-up of the electronic states", "method": {"name": "r²SCAN+U (U = 2.7 eV on Mo), with Löwdin's projections of the states", "program": "our DFT code", "known_error": "In our tests on eleven compounds of Cr to Ni, VASP's U, which acts on other orbitals than our DFT code's, gave the d states 1 to 9 points more of the valence edge, in one made the lowest empty state another band's, and moved the d states' centre up by up to 0.4 eV and the anion's p down by up to 0.6 in the five where those were compared, while another choice of orbitals often changes a share by 10 to 60% of itself."}, "notes": ["Our DFT code projects the states on free atoms' orbitals, made orthogonal by Löwdin's method, and our own script averages over energy, so counts and shares are approximate.", "A shell's centre is the mean energy of the middle 80% of its filled states, over all its element's atoms, and its marks are the means around their 10% and 90% points. Its count includes its share of the bonds, so a formally empty shell has one too.", "What a shell has below the lowest energy that is counted, as in the 2s bands of N, O and F, is left out, so its count can be short.", "Energies are from the valence-band top, and states are counted down to −12 eV, or −17 for Ba 5p. A shell may have gaps between its marks, so its centre is a mean and needn't be a level. Weight in a distant band can pull a mark far out, and the centre too.", "The U lowers the filled states of the shell that it acts on and raises the empty ones, so these figures depend on its size.", "The shares of the highest filled and the lowest empty state are means over any states that are degenerate with them. Those within 0.3 eV can differ, since a flatter band nearby can outweigh that state.", "The rest of the states lies in shells that aren't named, such as most elements' outer s, or in no orbital, as between the atoms. Most metals' empty p shells aren't projected on, so their neighbours' counts and shares take in part of that weight.", "The empty d shell of Ba is projected on for the shares, and not for the counts.", "The d shell of Ba is wide enough to take in part of the neighbours' states, so its weight in the filled states can be too high.", "These states are calculated without spin–orbit coupling, which would split Ba 5p.", "The remaining notes are on the crystal's structure and ground state.", "The gap in r²SCAN+U may be too narrow, but a U on Mo or W can also open a gap in a crystal that is really a metal.", "r²SCAN+U can choose the wrong magnetic order, or give one to a crystal that really has none.", "With a U, an order of the d orbitals can distort a crystal far more than it really does."], "caution": "The crystal's structure or ground state is in some doubt; see the notes after the results.", "values": {"filled_shells": {"Ba 5p": {"electrons_per_atom": 5.9, "centre_eV": -12.41, "lower_mark_eV": -12.7, "upper_mark_eV": -11.4}, "Mo 4d": {"electrons_per_atom": 3.8, "centre_eV": -4.04, "lower_mark_eV": -6.2, "upper_mark_eV": -0.4}, "O 2p": {"electrons_per_atom": 5.0, "centre_eV": -3.82, "lower_mark_eV": -6.0, "upper_mark_eV": -1.9}}, "shares_within_0.3_eV_of_the_valence_band_top_percent": {"Mo 4d": 51, "O 2p": 44, "Ba 5d": 2, "the rest": 3}, "shares_within_0.3_eV_of_the_conduction_band_bottom_percent": {"Mo 4d": 69, "O 2p": 25, "Ba 5d": 3, "the rest": 3}, "shares_of_the_highest_filled_state_percent": {"Mo 4d": 49, "O 2p": 48, "Ba 5d": 1, "the rest": 2}, "shares_of_the_lowest_empty_state_percent": {"Mo 4d": 70, "O 2p": 24, "Ba 5d": 3, "the rest": 3}}, "structure": {"cell": {"a": 5.899, "b": 10.099, "c": 9.685}, "sites": [["Ba", "4a", 0.0025, 0, 0], ["Ba", "4b", 0, 0.6729, 0.25], ["Mo", "8c", 0.0001, 0.3361, 0.3862], ["O", "4a", 0.5036, 0, 0], ["O", "4b", 0, 0.182, 0.25], ["O", "8c", 0.2337, 0.4132, 0.2568], ["O", "8c", 0.247, 0.2509, 0.0056]], "relaxed_in": "r²SCAN+U (U = 2.7 eV on Mo)", "starting_structure": "a calculated one from the Open Quantum Materials Database"}, "ground_state": {"method": "r²SCAN+U", "program": "our DFT code", "energy_above_hull_meV_per_atom": 73, "magnetic_order": "antiferromagnetic"}, "notes_on_the_results": {"notes": ["The highest energy at which Ba 5p holds most of the states is −12.03 eV, and the next band begins 5.40 eV above that.", "The remaining notes are on the crystal's structure and ground state.", "The crystal's relaxation began in space group P6_3/mmc with 20 atoms in the primitive cell, and didn't keep that symmetry.", "The crystal lies 73 meV per atom above another structure of this formula, one built by analogy with a form of SrMoO₃, in space group P4/mmm.", "Another structure of this formula, one from the Materials Project in space group P4/mmm, lies 54 meV per atom below the crystal.", "The electrons with a U may settle in several states, and this is the lowest that a search found in this cell.", "A U works against bonds between atoms of Mo or W, and favours moments in their place: in our tests with r²SCAN, it removed the pairs of MoO₂'s measured structure, and took the real La₂Mo₂O₇ from 9 to 67 meV per atom above the hull. This crystal has such bonds, so its energy above the hull is probably too high. Here such atoms have moments and lie near enough to bond, so those moments, the structure and any gap may be false."]}, "run_times": {"this_property": ["Our DFT code, r²SCAN+U single point with density of states, 2 runs (40 atoms, 45 k-points, 360-point k-mesh for the density of states, spin-polarised): 11 min each on 16 vCPUs (AMD EPYC).", "Of these, the runs added for the analysis of the shells (methods run: r²SCAN+U) used 2.9 vCPU-hours.", "Of these, the runs added for the analysis of the band edges (methods run: r²SCAN+U) used 2.9 vCPU-hours.", "A calculation may also rest on runs that weren't added for it."]}}